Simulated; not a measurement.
{"formula": "Sr2ZnTeO6", "space_group": "C2/m", "property": "elastic stiffness", "method": {"name": "r²SCAN, from the stresses under small strains with the atoms relaxed, at 0 K", "program": "dft", "known_error": "In our tests of r²SCAN on semiconductors and insulators without moments, the bulk modulus was typically 6% from the measured one (167 crystals), and the shear modulus 4%, mostly too high (57)."}, "notes": ["The values leave out spin–orbit coupling.", "The remaining notes are on the crystal's structure and ground state.", "The gap of an oxide of Zn, Cd, In or tetravalent Sn in r²SCAN is often half the real one."], "caution": "Some of these results are doubtful; see the notes after them.", "values": {"bulk_modulus_GPa": null, "shear_modulus_GPa": null, "young_modulus_GPa": null, "poisson_ratio": null, "elastically_stable": null, "elastic_constants_GPa": null, "density_g_per_cm3": 6.13}, "structure": {"cell": {"a": 9.711, "b": 5.612, "c": 5.671, "beta": 125.55}, "sites": [["Sr", "4i", 0.2501, 0, 0.7473], ["Zn", "2a", 0, 0, 0], ["Te", "2d", 0, 0.5, 0.5], ["O", "4i", 0.2598, 0, 0.2032], ["O", "8j", 0.03, 0.2588, 0.292]], "relaxed_in": "r²SCAN", "starting_structure": "a calculated one from the Open Quantum Materials Database"}, "ground_state": {"method": "r²SCAN", "program": "dft", "energy_above_hull_meV_per_atom": 6, "magnetic_order": "none"}, "notes_on_the_results": {"notes": ["A strain of about 1% moves atoms by up to 0.21 Å, too far for the stresses to be taken as linear in it, so there are no reliable elastic constants. The crystal is very soft along that motion, or unstable. Atoms of the site O2, counting that element's sites in the structure's order, move furthest, one of them roughly along [112], under the strain ε₂ = +1%, ε₄ = −1.5% (x along a and y in the plane of a and b).", "A linear fit to the stresses all the same gives, in GPa, C₁₁ = 242, C₁₂ = 96.3, C₁₃ = 95.7, C₂₂ = 218, C₂₃ = 91.2, C₃₃ = 250, C₄₄ = 4.7, C₅₅ = 52.3, C₆₆ = 21.3, C₁₅ = −28.6, C₂₅ = 12.0, C₃₅ = 6.6, C₄₆ = 7.4 (atoms relaxed under strains of about 1%, x along a and y in the plane of a and b). Hill's mean of those gives a bulk modulus of 141 GPa and a shear modulus of 26.0 GPa. These numbers may be far off, and don't count as results."]}, "run_times": {"this_property": ["r²SCAN relaxation in a fixed cell for the elastic constants, 4 runs (10 atoms, 5×5×5 k-mesh): from 9 s (3 steps) to 34 s (8 steps) on 4 vCPUs, summing to 78 s.", "r²SCAN relaxation in a fixed cell for the elastic constants, 3 runs (10 atoms, 5×5×5 k-mesh): from 5 s (4 steps) to 8 s (5 steps) on 16 vCPUs, summing to 20 s.", "r²SCAN relaxation in a fixed cell for the elastic constants (10 atoms, 5×5×5 k-mesh, 10 steps): 5 s on one H100 GPU.", "Together these used 11 vCPU-minutes and 5 s of an H100."]}}